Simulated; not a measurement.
{"formula": "Ag2AuNpCl8", "space_group": "P-1", "property": "Mössbauer parameters", "of": {"nucleus": "237Np"}, "method": {"name": "r²SCAN", "program": "dft", "known_error": "In our tests its isomer shifts missed 6 measured ones by 6 mm/s on average, of a range of 92."}, "notes": ["The parameters are for atoms at rest. They are calculated with harder PAW data than usual. Velocities are for the γ ray of 59.54 keV. They are calculated without the U, on the structure and in the magnetic order that r²SCAN+U gave. The coupling is eQVzz, for the ground level's tabulated quadrupole moment Q of +3886 mb (Stone, IAEA, INDC(NDS)-0833, 2021).", "The isomer shift is against NpAl₂, from the density at the nucleus by a straight line that is fitted to the measured shifts of 6 sites. So few sites, of which only one is in a metal, make the known error itself unsure. The one of Np(VI) was missed by 16 mm/s when it was left out of the fit. We haven't compared this nucleus's calculated couplings with measured ones.", "Spin–orbit coupling is left out, which can move the gradients at and beside Au and Np. In our tests it moved some heavy elements' by next to nothing, and Bi's in Bi₂Se₃ by over half.", "The gradients are those of the magnetic state, whose order, uneven filling of the orbitals or slight distortion can give a site a gradient or an asymmetry that the structure's symmetry forbids.", "The remaining notes are on the crystal's structure and ground state.", "The ground state's moments on neptunium are the spins alone, without the orbital moments that spin–orbit coupling brings. The real moments on neptunium, and their order, may be quite different, or they may vanish.", "r²SCAN+U can choose the wrong magnetic order, or give one to a crystal that really has none."], "caution": "The crystal's structure or ground state is in some doubt; see the notes after the results.", "structure": {"cell": {"a": 6.583, "b": 7.257, "c": 8.727, "alpha": 63.33, "beta": 75.03, "gamma": 63.23}, "sites": [["Ag", "2i", 0.4005, 0.5371, 0.7989], ["Au", "1a", 0, 0, 0], ["Np", "1g", 0, 0.5, 0.5], ["Cl", "2i", 0.0633, 0.8813, 0.3087], ["Cl", "2i", 0.0119, 0.5417, 0.7799], ["Cl", "2i", 0.3952, 0.8068, 0.9419], ["Cl", "2i", 0.4364, 0.273, 0.4997]], "relaxed_in": "r²SCAN+U (U = 1 eV on Np)", "starting_structure": "a calculated one from the Alexandria database"}, "values": {"sites": {"Np": {"isomer_shift_mm_per_s": -4, "quadrupole_coupling_mm_per_s": null}}}, "ground_state": {"method": "r²SCAN+U", "program": "dft", "energy_above_hull_meV_per_atom": 44, "magnetic_order": "antiferromagnetic"}, "notes_on_the_results": {"notes": ["At Np the calculation gives a quadrupole coupling eQVzz of +19.75 mm/s, from Vzz = +10.1 towards a neighbouring Cl and η = 0.62, with Vzz in 10²¹ V/m².", "No quadrupole coupling is given as a value, since the f shell may be partly filled, and this calculation can't be relied on for which of its orbitals are filled.", "No hyperfine field is given, since at Np it usually comes mostly from the 5f electrons' orbital moment, which needs spin–orbit coupling.", "The remaining notes are on the crystal's structure and ground state.", "The crystal's relaxation moved far from the starting structure.", "The electrons with a U may settle in several states, and this is the lowest that a search found in this cell.", "The crystal has moments on Au, which has no U, and in our tests on such compounds the gap in r²SCAN+U was typically a third of HSE06's."]}, "run_times": {"this_property": ["r²SCAN single point, 2 runs (24 atoms, spin-polarised): 65 s (18 k-points) and 5.6 min (60 k-points) on 16 vCPUs (Intel Xeon).", "r²SCAN single point with electric field gradients (24 atoms, 60 k-points, spin-polarised, 800 eV cutoff): 8.3 min on 16 vCPUs (Intel Xeon).", "Together these used 4.0 vCPU-hours."]}}